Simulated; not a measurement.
{"formula": "Li3Y2MnS6", "space_group": "P-1", "property": "refractive index and optical absorption", "method": {"name": "r²SCAN by independent particles, moved to HSE06's gap, without excitons, local fields, phonons or spin–orbit coupling", "program": "dft", "known_error": "We have no test on magnets, and in our tests on 54 other crystals with direct gaps over 1.2 eV, it missed the refractive index measured below the gap by 3% on average."}, "notes": ["HSE06 can hold up moments and open a false gap in a compound that is really a metal, as many with one d electron or a mixed valence are.", "The onsets share the error of HSE06's gap. In our tests on 44 magnetic insulators of 3d metals, HSE06 missed the measured gap, mostly an edge of absorption, by 0.7 eV on average, and was usually too wide.", "Coordinates of k are in the reciprocal axes of the conventional cell.", "The remaining notes are on the crystal's structure and ground state.", "r²SCAN can choose the wrong magnetic order, or give one to a crystal that really has none."], "caution": "Some of these results are doubtful; see the notes after them.", "values": {"refractive_index_at_long_wavelengths": 2.56, "electronic_permittivity": 6.53, "refractive_index_at_589_nm": 2.68, "refractive_index_at_589_nm_by_polarisation": {"at 57° from a": 2.4, "at 42° from c": 2.73, "at 32° from b": 2.9}, "birefringence_at_long_wavelengths": 0.282, "birefringence_at_589_nm": 0.504, "abbe_number": null, "onset_of_direct_absorption_at_1_per_μm_eV": 1.17, "onset_above_band_gap_eV": 0.21, "onset_of_direct_absorption_at_10_per_μm_eV": 2.59, "direct_absorption_at_589_nm_per_μm": 6.2, "efficiency_of_an_ideal_solar_cell_0.5_μm_thick_by_direct_absorption_percent": 25.9}, "structure": {"cell": {"a": 6.5, "b": 6.555, "c": 6.568, "alpha": 60.6, "beta": 80.46, "gamma": 70.89}, "sites": [["Li", "1a", 0, 0, 0], ["Li", "2i", 0.0138, 0.3216, 0.3141], ["Y", "2i", 0.4983, 0.8349, 0.338], ["Mn", "1e", 0.5, 0.5, 0], ["S", "2i", 0.2378, 0.9216, 0.6684], ["S", "2i", 0.2646, 0.5795, 0.2965], ["S", "2i", 0.2677, 0.2771, 0.9941]], "relaxed_in": "r²SCAN", "starting_structure": "a calculated one from the Alexandria database"}, "ground_state": {"method": "r²SCAN", "program": "dft", "energy_above_hull_meV_per_atom": 41, "magnetic_order": "ferromagnetic"}, "notes_on_the_results": {"notes": ["Every transition is moved up by 0.63 eV, which makes the least direct gap 1.01 eV, as in HSE06. The band gap in HSE06 is 0.96 eV, and without phonons nothing is absorbed between the two.", "The transition across r²SCAN's least direct gap, at a point near k = (0.32, 0.18, 0.36), is weak: its Kane energy 2|p|²/m is 0.04 eV, as a mean over polarisations. No transition at that point up to 3.0 eV higher has a mean Kane energy of 1 eV.", "Some polarisation reaches 1 per μm at 1.04 eV, and at 1.33 eV all of them do, a spread of 0.29 eV. The first polarisation lies at 33° from a and the last at 27° from a, 60° apart.", "Up to 8 eV, the mean ε₂, smoothed by 0.1 eV, has peaks of 1.8 at 1.4 eV, 2.3 at 2.7 eV, 7.0 at 4.8 eV and 7.6 at 7.0 eV.", "Light of 589 nm lies above the direct gap, so the index there is the real part of a complex one, which we haven't tested and which can change fast with the wavelength. The mean index doesn't rise from 656 nm to 486, where it is 2.73 and 2.70, so it has no Abbe number.", "Sunlight (AM1.5G) offers 50.2 mA/cm² above the band gap of 0.96 eV, of which a film 500 nm thick on a mirror, with no reflection at its front, absorbs 41.9. With only the radiative loss of a perfect absorber with that gap, a film's efficiency would be 25.9%. That is as uncertain as the absorption near the edge.", "The shift exceeds the gap that it corrects, so the strength of the absorption near the edge is uncertain. Where that absorption is strong, the index is uncertain too, even at long wavelengths. In a magnet one shift for all transitions is crude, and those within an ion's own shell, which colour many such crystals, are missing.", "The remaining notes are on the crystal's structure and ground state.", "The crystal's relaxation began in space group C2/m with 12 atoms in the primitive cell, and didn't keep that symmetry.", "Without a U, the gap in r²SCAN of a compound with moments on an open d shell can be several times too narrow."]}, "run_times": {"this_property": ["HSE06 single point with band energies, 2 runs (12 atoms, 48 k-points, bands at 9 k-points, spin-polarised): 46 to 52 s each on 16 vCPUs (Intel Xeon).", "PBEsol+U single point, 2 runs (12 atoms, 18 k-points, spin-polarised): 9 to 10 s each on 4 vCPUs (Intel Xeon).", "PBEsol+U search for the lowest filling of the orbitals (12 atoms, 18 k-points, spin-polarised, light settings): 8 s on 4 vCPUs (Intel Xeon).", "r²SCAN single point with independent-particle optics (12 atoms, 210 k-points, 104 bands, k·p interpolation between the k-points, spin-polarised): 65 s on 16 vCPUs (Intel Xeon).", "r²SCAN single point with independent-particle optics (12 atoms, 210 k-points, 1 k-point for the optics, 30 empty bands, spin-polarised): 51 s on 16 vCPUs (Intel Xeon).", "Together these used 59 vCPU-minutes."]}}